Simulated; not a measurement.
{"formula": "K3SrMg2Cl9", "space_group": "P-3m1", "property": "Bader charges", "method": {"name": "r²SCAN+rVV10, with Bader's analysis of the density", "program": "our DFT code", "known_error": "In our tests on over 100 crystals, our DFT code's and VASP's mean charges of an element differed by 0.01 e in the median, and by about 0.3 e at most, in perchlorates, where our DFT code's match a calculation with all the electrons."}, "notes": ["A Bader charge is not an oxidation state: in a salt it's usually smaller, and in an alloy it also counts how the atoms share the space.", "Our own script averages the atoms' charges, and gives any maximum of the density on a bond between two like atoms of a non-metal or metalloid to those atoms.", "The remaining notes are on the crystal's structure and ground state.", "The gap of a halide in r²SCAN+rVV10 is typically 25 to 35% too narrow, by our tests."], "values": {"mean_charges_e": {"K": 0.9, "Sr": 1.61, "Mg": 1.74, "Cl": -0.87}, "mean_basin_volumes_Å3": {"K": 23.5, "Sr": 17.8, "Mg": 5.4, "Cl": 33.9}}, "structure": {"cell": {"a": 7.156, "c": 9.301}, "sites": [["K", "1a", 0, 0, 0], ["K", "2d", "1/3", "2/3", 0.2773], ["Sr", "1b", 0, 0, 0.5], ["Mg", "2d", "1/3", "2/3", 0.8435], ["Cl", "3e", 0.5, 0, 0], ["Cl", "6i", 0.1715, 0.8285, 0.695]], "relaxed_in": "r²SCAN+rVV10", "starting_structure": "a calculated one from the Alexandria database"}, "ground_state": {"method": "r²SCAN+rVV10", "program": "our DFT code", "energy_above_hull_meV_per_atom": 66, "magnetic_order": "none"}, "run_times": {"this_property": ["Our DFT code, r²SCAN+rVV10 single point with Bader charges (15 atoms, 108 k-points): 39 s on 4 vCPUs (Intel Xeon)."]}}